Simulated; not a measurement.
{"series": "The step along [1-10] on Rh(110)", "what_changes": "the terraces' width", "about": "These values are gathered from the members' own records, and the series may have further members that aren't given here. A pair of members is compared in the methods that have both. The methods disagree on it if two put it in opposite orders, each by more than any stated margin, and it's otherwise too close to tell if one is within that margin. Signs are counted likewise. A percentage is null where the mean size is within the margin. Agreement between methods doesn't show that they're right.", "quantities": [{"quantity": "the step's energy, in meV/Å", "methods_and_checks": ["Single points in VASP on PBEsol's structures, each stretched to the method's own bulk lattice, at 0 K and with no reconstruction. The slabs are about 18 Å thick, with 0.3 eV of smearing. The method missed our check against 13 measured step energies: r²SCAN+rVV10 was within 20% on Cu, Ag, Pt and Pb, but far off on TiN(111) and Nb(110). Its dipoles were 28% and 76% under two measured ones."], "members": [{"member": "5.7 Å, on (3 3 -1)", "note": "A numerical check moves PBEsol's 6 meV by 9 meV, so the values may be off by about as much. In r²SCAN+rVV10, spin lowers the thinner slab by 8 meV for each period of step, so that method's values, which are without spin, aren't of its lowest state. The other methods weren't tried with spin.", "r²SCAN+rVV10": 7.0, "PBEsol": 2.2, "RPBE": -0.4, "LDA": 2.2}, {"member": "9.4 Å, on (5 5 -1)", "note": "A numerical check moves PBEsol's -2 meV by 22 meV, so the values may be off by about as much. In r²SCAN+rVV10, spin lowers the thinner slab by 14 meV for each period of step, so that method's values, which are without spin, aren't of its lowest state. The other methods weren't tried with spin. The thinner slab moves PBEsol's dipole of -0.057 debye by 0.034, so the dipoles are only rough.", "r²SCAN+rVV10": 3.6, "PBEsol": -0.7, "RPBE": -2.5, "LDA": -0.6}, {"member": "13.2 Å, on (7 7 -1)", "note": "A numerical check moves PBEsol's 1 meV by 23 meV, so the values may be off by about as much. In r²SCAN+rVV10, spin lowers the thinner slab by 23 meV for each period of step, so that method's values, which are without spin, aren't of its lowest state. The other methods weren't tried with spin. The thinner slab moves PBEsol's dipole of -0.064 debye by 0.045, so the dipoles are only rough.", "r²SCAN+rVV10": 5.2, "PBEsol": 0.6, "RPBE": -1.8, "LDA": 0.3}], "agreement": {"margin": 3.0, "all methods": {"on_each_member's_sign": {"agree": 0, "disagree": 0, "too_close_to_tell": 3}, "on_each_pair's_order": {"agree": 0, "disagree": 0, "too_close_to_tell": 3}}, "PBEsol against r²SCAN+rVV10": {"on_each_member's_sign": {"agree": 0, "disagree": 0, "too_close_to_tell": 3}, "on_each_pair's_order": {"agree": 0, "disagree": 0, "too_close_to_tell": 3}, "mean_difference": -4.57, "mean_absolute_difference_as_percent_of_the_mean_size": 86.7, "mean_absolute_difference_in_changes_between_members_as_percent_of_their_mean_size": null}, "RPBE against r²SCAN+rVV10": {"on_each_member's_sign": {"agree": 0, "disagree": 0, "too_close_to_tell": 3}, "on_each_pair's_order": {"agree": 0, "disagree": 0, "too_close_to_tell": 3}, "mean_difference": -6.83, "mean_absolute_difference_as_percent_of_the_mean_size": 129.7, "mean_absolute_difference_in_changes_between_members_as_percent_of_their_mean_size": null}, "LDA against r²SCAN+rVV10": {"on_each_member's_sign": {"agree": 0, "disagree": 0, "too_close_to_tell": 3}, "on_each_pair's_order": {"agree": 0, "disagree": 0, "too_close_to_tell": 3}, "mean_difference": -4.63, "mean_absolute_difference_as_percent_of_the_mean_size": 88.0, "mean_absolute_difference_in_changes_between_members_as_percent_of_their_mean_size": null}}}, {"quantity": "the step's dipole, in debye for each period", "methods_and_checks": ["Single points in VASP on PBEsol's structures, each stretched to the method's own bulk lattice, at 0 K and with no reconstruction. The slabs are about 18 Å thick, with 0.3 eV of smearing. The method missed our check against 13 measured step energies: r²SCAN+rVV10 was within 20% on Cu, Ag, Pt and Pb, but far off on TiN(111) and Nb(110). Its dipoles were 28% and 76% under two measured ones."], "members": [{"member": "5.7 Å, on (3 3 -1)", "note": "A numerical check moves PBEsol's 6 meV by 9 meV, so the values may be off by about as much. In r²SCAN+rVV10, spin lowers the thinner slab by 8 meV for each period of step, so that method's values, which are without spin, aren't of its lowest state. The other methods weren't tried with spin.", "PBEsol": -0.065, "LDA": -0.062}, {"member": "9.4 Å, on (5 5 -1)", "note": "A numerical check moves PBEsol's -2 meV by 22 meV, so the values may be off by about as much. In r²SCAN+rVV10, spin lowers the thinner slab by 14 meV for each period of step, so that method's values, which are without spin, aren't of its lowest state. The other methods weren't tried with spin. The thinner slab moves PBEsol's dipole of -0.057 debye by 0.034, so the dipoles are only rough.", "PBEsol": -0.057, "RPBE": -0.062, "LDA": -0.053}, {"member": "13.2 Å, on (7 7 -1)", "note": "A numerical check moves PBEsol's 1 meV by 23 meV, so the values may be off by about as much. In r²SCAN+rVV10, spin lowers the thinner slab by 23 meV for each period of step, so that method's values, which are without spin, aren't of its lowest state. The other methods weren't tried with spin. The thinner slab moves PBEsol's dipole of -0.064 debye by 0.045, so the dipoles are only rough.", "r²SCAN+rVV10": -0.07, "PBEsol": -0.064, "LDA": -0.061}]}]}